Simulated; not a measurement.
{"formula": "ErRhSi", "space_group": "Pnma", "property": "shifts of the vibrations at Γ with pressure", "method": {"name": "harmonic modes at Γ, from force constants by perturbation theory in r²SCAN, in cells with 2% less and more volume, with the shape and atoms relaxed", "program": "Our DFT code, with our own scripts for the modes and their slopes", "known_error": "In our only test on a metal, Sb, the slope was nearly twice the measured one, while in 14 insulators without moments, half of 62 measured slopes, all under 10 cm⁻¹ per GPa, were met within 0.4."}, "notes": ["A Grüneisen parameter is −d ln ν/d ln V, and a slope is that times the frequency over the bulk modulus, both at zero pressure and 0 K.", "In our tests, two codes' Grüneisen parameters differed by up to 0.15 for lines above 170 cm⁻¹, and mostly by up to 0.4 for those from 90 to 150, and none under 90 was compared. For a line near 90 cm⁻¹ that pressure softens fast, they were −5.9 and −4.4.", "In our tests on 20 non-magnetic metals in r²SCAN, 1.5 times the k-points along each axis changed the highest line's Grüneisen parameter by 3% or less in 18, and by 10 and 14% in the other two.", "The k-points can move a metal's low modes far: in our tests a denser mesh raised one by half in one metal, and made a large imaginary one real in another.", "Our tests of these vibrations against measurement had no crystal with a partly filled 4f shell in the core.", "The remaining notes are on the crystal's structure and ground state.", "Er is calculated as trivalent, with its 4f electrons held in the core, so their moment and levels are left out. Its PAW file is pslibrary's, regenerated with an added f projector that was set by agreement with VASP."], "caution": "Some of these results are doubtful; see the notes after them.", "structure": {"cell": {"a": 6.812, "b": 4.203, "c": 7.331}, "sites": [["Er", "4c", 0.0002, 0.25, 0.1911], ["Rh", "4c", 0.3468, 0.25, 0.9323], ["Si", "4c", 0.2049, 0.25, 0.6052]], "relaxed_in": "r²SCAN", "starting_structure": "a calculated one from the Materials Project"}, "values": {"highest_mode_slope_cm-1_per_GPa": 3.5, "highest_mode_gruneisen_parameter": 1.43, "least_gruneisen_parameter_of_modes_from_50_cm-1": 0.8, "modes": [{"frequency_cm-1": 92, "symmetry": "Ag", "allowed_in": "Raman", "gruneisen_parameter": 2.1, "slope_cm-1_per_GPa": 1.4, "kinetic_energy_and_motion": "Er 98%"}, {"frequency_cm-1": 100, "symmetry": "B3u", "allowed_in": "infrared", "gruneisen_parameter": 2.0, "slope_cm-1_per_GPa": 1.4, "kinetic_energy_and_motion": "Er 88%"}, {"frequency_cm-1": 102, "symmetry": "B1g", "allowed_in": "Raman", "gruneisen_parameter": 1.5, "slope_cm-1_per_GPa": 1.1, "kinetic_energy_and_motion": "Er 95%"}, {"frequency_cm-1": 104, "symmetry": "Au", "allowed_in": "neither Raman nor infrared", "gruneisen_parameter": 1.9, "slope_cm-1_per_GPa": 1.4, "kinetic_energy_and_motion": "Er 84%"}, {"frequency_cm-1": 105, "symmetry": "B3g", "allowed_in": "Raman", "gruneisen_parameter": 1.8, "slope_cm-1_per_GPa": 1.3, "kinetic_energy_and_motion": "Er 58%, Rh 40%"}, {"frequency_cm-1": 106, "symmetry": "Ag", "allowed_in": "Raman", "gruneisen_parameter": 0.8, "slope_cm-1_per_GPa": 0.6, "kinetic_energy_and_motion": "Er 72%, Rh 21%"}, {"frequency_cm-1": 106, "symmetry": "B2g", "allowed_in": "Raman", "gruneisen_parameter": 1.6, "slope_cm-1_per_GPa": 1.2, "kinetic_energy_and_motion": "Er 90%"}, {"frequency_cm-1": 113, "symmetry": "B1u", "allowed_in": "infrared", "gruneisen_parameter": 1.0, "slope_cm-1_per_GPa": 0.8, "kinetic_energy_and_motion": "Er 61%, Rh 30%"}, {"frequency_cm-1": 118, "symmetry": "B3u", "allowed_in": "infrared", "gruneisen_parameter": 2.3, "slope_cm-1_per_GPa": 1.9, "kinetic_energy_and_motion": "Rh 53%, Er 42%"}, {"frequency_cm-1": 122, "symmetry": "B2g", "allowed_in": "Raman", "gruneisen_parameter": 2.2, "slope_cm-1_per_GPa": 1.9, "kinetic_energy_and_motion": "Er 50%, Rh 50%"}, {"frequency_cm-1": 128, "symmetry": "Ag", "allowed_in": "Raman", "gruneisen_parameter": 1.6, "slope_cm-1_per_GPa": 1.4, "kinetic_energy_and_motion": "Rh 74%, Er 22%"}, {"frequency_cm-1": 131, "symmetry": "B1g", "allowed_in": "Raman", "gruneisen_parameter": 1.7, "slope_cm-1_per_GPa": 1.6, "kinetic_energy_and_motion": "Rh 97%"}, {"frequency_cm-1": 132, "symmetry": "Au", "allowed_in": "neither Raman nor infrared", "gruneisen_parameter": 1.8, "slope_cm-1_per_GPa": 1.7, "kinetic_energy_and_motion": "Rh 81%, Er 16%"}, {"frequency_cm-1": 137, "symmetry": "B3g", "allowed_in": "Raman", "gruneisen_parameter": 1.8, "slope_cm-1_per_GPa": 1.8, "kinetic_energy_and_motion": "Rh 55%, Er 42%"}, {"frequency_cm-1": 138, "symmetry": "B1u", "allowed_in": "infrared", "gruneisen_parameter": 2.7, "slope_cm-1_per_GPa": 2.7, "kinetic_energy_and_motion": "Rh 79%, Er 18%"}, {"frequency_cm-1": 139, "symmetry": "B2u", "allowed_in": "infrared", "gruneisen_parameter": 2.1, "slope_cm-1_per_GPa": 2.1, "kinetic_energy_and_motion": "Rh 59%, Er 40%"}, {"frequency_cm-1": 143, "symmetry": "B2g", "allowed_in": "Raman", "gruneisen_parameter": 2.2, "slope_cm-1_per_GPa": 2.3, "kinetic_energy_and_motion": "Er 51%, Rh 49%"}, {"frequency_cm-1": 145, "symmetry": "Ag", "allowed_in": "Raman", "gruneisen_parameter": 1.7, "slope_cm-1_per_GPa": 1.7, "kinetic_energy_and_motion": "Rh 94%"}, {"frequency_cm-1": 152, "symmetry": "B1u", "allowed_in": "infrared", "gruneisen_parameter": 1.8, "slope_cm-1_per_GPa": 1.9, "kinetic_energy_and_motion": "Er 60%, Rh 40%"}, {"frequency_cm-1": 153, "symmetry": "B3u", "allowed_in": "infrared", "gruneisen_parameter": 2.6, "slope_cm-1_per_GPa": 2.8, "kinetic_energy_and_motion": "Rh 89%"}, {"frequency_cm-1": 162, "symmetry": "B2g", "allowed_in": "Raman", "gruneisen_parameter": 1.4, "slope_cm-1_per_GPa": 1.7, "kinetic_energy_and_motion": "Rh 95%"}, {"frequency_cm-1": 256, "symmetry": "B1u", "allowed_in": "infrared", "gruneisen_parameter": 2.09, "slope_cm-1_per_GPa": 3.8, "kinetic_energy_and_motion": "Si 88%; stretches Rh–Si"}, {"frequency_cm-1": 257, "symmetry": "Ag", "allowed_in": "Raman", "gruneisen_parameter": 2.34, "slope_cm-1_per_GPa": 4.3, "kinetic_energy_and_motion": "Si 91%; stretches Rh–Si"}, {"frequency_cm-1": 286, "symmetry": "B3u", "allowed_in": "infrared", "gruneisen_parameter": 1.75, "slope_cm-1_per_GPa": 3.6, "kinetic_energy_and_motion": "Si 93%; stretches Rh–Si"}, {"frequency_cm-1": 296, "symmetry": "B2g", "allowed_in": "Raman", "gruneisen_parameter": 1.6, "slope_cm-1_per_GPa": 3.4, "kinetic_energy_and_motion": "Si 95%; stretches Rh–Si"}, {"frequency_cm-1": 301, "symmetry": "B3u", "allowed_in": "infrared", "gruneisen_parameter": 1.59, "slope_cm-1_per_GPa": 3.4, "kinetic_energy_and_motion": "Si 90%; stretches Rh–Si"}, {"frequency_cm-1": 305, "symmetry": "B1u", "allowed_in": "infrared", "gruneisen_parameter": 1.64, "slope_cm-1_per_GPa": 3.6, "kinetic_energy_and_motion": "Si 89%; stretches Rh–Si"}, {"frequency_cm-1": 323, "symmetry": "Au", "allowed_in": "neither Raman nor infrared", "gruneisen_parameter": 1.44, "slope_cm-1_per_GPa": 3.3, "kinetic_energy_and_motion": "Si 96%; stretches Rh–Si"}, {"frequency_cm-1": 326, "symmetry": "B2u", "allowed_in": "infrared", "gruneisen_parameter": 1.46, "slope_cm-1_per_GPa": 3.4, "kinetic_energy_and_motion": "Si 90%; stretches Rh–Si"}, {"frequency_cm-1": 329, "symmetry": "Ag", "allowed_in": "Raman", "gruneisen_parameter": 1.51, "slope_cm-1_per_GPa": 3.5, "kinetic_energy_and_motion": "Si 95%; stretches Rh–Si"}, {"frequency_cm-1": 330, "symmetry": "B3g", "allowed_in": "Raman", "gruneisen_parameter": 1.48, "slope_cm-1_per_GPa": 3.5, "kinetic_energy_and_motion": "Si 95%; stretches Rh–Si"}, {"frequency_cm-1": 337, "symmetry": "B1g", "allowed_in": "Raman", "gruneisen_parameter": 1.42, "slope_cm-1_per_GPa": 3.4, "kinetic_energy_and_motion": "Si 93%; stretches Rh–Si"}, {"frequency_cm-1": 337, "symmetry": "B2g", "allowed_in": "Raman", "gruneisen_parameter": 1.43, "slope_cm-1_per_GPa": 3.5, "kinetic_energy_and_motion": "Si 98%; stretches Rh–Si"}], "bulk_modulus_GPa": 140, "percent_change_of_axes_for_1_percent_of_volume": {"a": 0.32, "b": 0.27, "c": 0.41}}, "ground_state": {"method": "r²SCAN", "program": "our DFT code", "energy_above_hull_meV_per_atom": 0, "magnetic_order_without_4f_moments": "none"}, "notes_on_the_results": {"notes": ["If it's really a metal, free electrons largely hide the infrared lines.", "A separate calculation of its harmonic spectrum, by frozen waves, found no imaginary mode at its own wavevectors."]}, "run_times": {"this_property": ["Our DFT code, r²SCAN relaxation in a fixed cell, 6 runs (12 atoms, 450 k-points): from 9 s (2 steps) to 23 s (4 steps) on 16 vCPUs, summing to 95 s.", "Our DFT code, r²SCAN DFPT Γ-point phonons with their ground state, 3 runs (12 atoms, 450 k-points): 8.3 to 28 min each on 16 vCPUs, summing to 45 min.", "Together these used 13 vCPU-hours."]}}